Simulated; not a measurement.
{"formula": "RbPN2", "space_group": "C2/c", "property": "Bader charges", "method": {"name": "r²SCAN, with Bader's analysis of the density", "program": "our DFT code", "known_error": "In our tests on over 100 crystals, our DFT code's and VASP's mean charges of an element differed by 0.01 e in the median, and by about 0.3 e at most, in perchlorates, where our DFT code's match a calculation with all the electrons."}, "notes": ["A Bader charge is not an oxidation state: in a salt it's usually smaller, and in an alloy it also counts how the atoms share the space.", "Our own script averages the atoms' charges, and gives any maximum of the density on a bond between two like atoms of a non-metal or metalloid to those atoms.", "The remaining notes are on the crystal's structure and ground state.", "The gap in r²SCAN is typically 20 to 30% too narrow, by our tests."], "values": {"mean_charges_e": {"Rb": 0.87, "P": 3.49, "N": -2.18}, "mean_basin_volumes_Å3": {"Rb": 27.1, "P": 3.9, "N": 20.1}}, "structure": {"cell": {"a": 6.329, "b": 10.586, "c": 4.519, "beta": 110.08}, "sites": [["Rb", "4e", 0, 0.1551, 0.25], ["P", "4e", 0, 0.5016, 0.25], ["N", "8f", 0.1472, 0.4198, 0.0732]], "relaxed_in": "r²SCAN", "starting_structure": "a calculated one from the Open Quantum Materials Database"}, "ground_state": {"method": "r²SCAN", "program": "our DFT code", "energy_above_hull_meV_per_atom": 27, "magnetic_order": "none"}, "notes_on_the_results": {"notes": ["The remaining notes are on the crystal's structure and ground state.", "The crystal lies 27 meV per atom above another structure of this formula, one from our own calculations in space group Cmce."]}, "run_times": {"this_property": ["Our DFT code, r²SCAN single point with Bader charges (8 atoms, 288 k-points): 34 s on 4 vCPUs (Intel Xeon)."]}}